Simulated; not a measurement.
{"formula": "SrIrSbO6", "space_group": "P-31c", "property": "band gap", "method": {"name": "HSE06, without phonons or spin–orbit coupling", "program": "dft", "known_error": "In our one test on a magnet of a 4d or 5d metal HSE06's gap was about 2 eV wider than the measured one, and in 44 magnetic insulators of 3d metals it missed by 0.7 eV on average."}, "notes": ["HSE06's band edges were sought on its k-mesh, at points where the ground state's bands lie at or near their edges, and where its own levels pointed to a narrower gap. So a place that symmetry doesn't fix is usually taken from those bands, and is only rough.", "HSE06 with spin–orbit coupling isn't set up here for magnets.", "Spin–orbit coupling, which is left out, may change this gap.", "Coordinates of k are in the reciprocal axes of the conventional cell.", "The remaining notes are on the crystal's structure and ground state.", "The magnetic orders were compared without spin–orbit coupling, which is strong on Ir, and can change which is lowest.", "r²SCAN can choose the wrong magnetic order, or give one to a crystal that really has none."], "caution": "Some of these results are doubtful; see the notes after them.", "structure": {"cell": {"a": 5.274, "c": 10.719}, "sites": [["Sr", "2b", 0, 0, 0], ["Ir", "2c", "1/3", "2/3", 0.25], ["Sb", "2d", "2/3", "1/3", 0.25], ["O", "12i", 0.0047, 0.3797, 0.148]], "relaxed_in": "r²SCAN", "starting_structure": "a calculated one from the Alexandria database"}, "values": {"band_gap_eV": 1.39, "gap_type": "indirect", "valence_top_at": "near k = (0.66, −0.32, 0.36)", "conduction_bottom_at": "L", "least_direct_gap_eV": 1.52, "least_direct_gap_at": "L", "band_gap_with_spin_orbit_eV": null}, "ground_state": {"method": "r²SCAN", "program": "dft", "energy_above_hull_meV_per_atom": 34, "band_gap_eV": 0.26, "band_gap_with_spin_orbit_eV": 0.0, "magnetic_order": "antiferromagnetic", "kind_of_order_is_decided_in_this_method": false}, "notes_on_the_results": {"notes": ["HSE06 can hold up moments and open a false gap in a compound of a 4d or 5d metal that is really a metal, as many ruthenates and molybdates are.", "The remaining notes are on the crystal's structure and ground state.", "The magnetic order is undecided, since the lowest states are too close to rank with confidence.", "By the formula's charges, its Ir has four 5d electrons, and in an octahedron spin–orbit coupling usually leaves such an ion with no moment (J = 0). So the real crystal may well have no moments on Ir, and no order of them. In our tests K₂OsBr₆ and Ba₂YIrO₆ kept their moments even with the coupling, though both are really non-magnetic (Warzanowski et al., doi:10.1103/PhysRevB.108.125120, 2023; and Hammerath et al., arXiv:1707.06027, 2017)."]}, "run_times": {"this_property": ["HSE06 single point with band energies (18 atoms, 32 k-points, bands at 4 k-points, spin-polarised): 76 s on 16 vCPUs (AMD EPYC)."]}}